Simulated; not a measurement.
{"material": "Al0.75Sc0.25N with Gd on 2.08% of the cation sites, stress-free", "wanted": "its permittivity, stiffness and piezoelectric constants", "series": ["Al0.75Sc0.25N with 1 X on cation sites, in a cell of 48 formula units, stress-free: the element X changes", "Wurtzites with 1 Gd on cation sites, in a cell of 48 formula units, stress-free: the host changes", "Al0.75Sc0.25N with n Gd on cation sites, in a cell of 48 formula units, stress-free: the number n changes"], "method": "Plane-wave PAW DFT in our DFT code, at 0 K, in a neutral periodic cell of 48 formula units, Al35Sc12GdN48, with a smooth cutoff centred at 570 eV (510 in HSE06). Structures were searched with the learned potential PET-MAD, and relaxed on the forces of r²SCAN+rVV10. The cations are in one fixed quasi-random arrangement. The cell's a and c are relaxed, and it keeps its hexagonal shape. The 4f shell of Gd is held in the core. Values in r²SCAN, PBEsol, LDA and HSE06 are each relaxed again in that functional, on its own lattice. Gaps are between the last filled and the first empty level on four k-points that include Γ, after a search for lower electronic states. Optical permittivities and Born charges are by perturbation theory, on k-points that our DFT code refines. The ions' harmonic response, the stiffness and the Berry phases are by finite differences on the k-point (¼, ¼, ¼), and in HSE06 on those four points.", "definitions": "Permittivities are relative and at fixed strain, stiffnesses are at fixed field, and piezoelectric constants are the proper ones. All are those of one domain, with no part from moving walls, hopping defects or a change of phase. Axis 3 is c, from a cation to the anion that it bonds along c, and the tensors are averaged about it. d33f = e33/C33 and e31f = e31 − e33·C13/C33 are a clamped film's, kt² = e33²/(e33² + ε₀·ε33·C33), and the sound speed is the longitudinal one at open circuit. The effective polar frequency is that at which one vibration with all the Born charges' strength would give the ions' part of the permittivity. The shifts are means along axis 3, for a field or a strain along it, and linearity is tested only there. Coordinations are Hoppe's effective ones.", "known_errors": ["Mean errors of r²SCAN+rVV10 against measurements at room temperature, with marks that were set beforehand: undoped wurtzites' stiffness, 5% on 15 values (mark 10%); undoped wurtzites' piezoelectric constants, 17% on 6 values (mark 20%); undoped wurtzites' static permittivity, 8% on 5 values (mark 15%); AlScN's stiffness, 5% on 14 values (mark 10%) and 8% on 6 changes with doping (mark 50%); AlScN's piezoelectric constants e, 10% on 11 values (mark 20%) and 22% on 2 changes with doping (mark 50%); AlScN's piezoelectric constants d, 13% on 7 values (mark 30%); d33 in wurtzite alloys other than AlScN, 57% on 4 values (mark 30%), which misses; their gain in d33, 37% on 6 changes with doping (mark 50%); AlN alloys' coupling, 36% on 7 values (mark 30%) and 65% on 2 changes with doping (mark 50%), which misses; AlN alloys' sound speed, 6% on 5 values (mark 7%) and 20% on 3 changes with doping (mark 50%); AlN alloys' static permittivity, 19% on 8 values (mark 20%); wurtzites' optical permittivity, 12% on 11 values (mark 10%) and 37% on 5 changes with doping (mark 50%), which misses.", "For AlN and its alloys alone, the sizes were off by these amounts: static permittivity −35 to +15% (9 values); constants e −13 to +24% (14 values); constants d −22 to +28% (9 values); coupling −4 to +94% (7 values); stiffness −16 to +14% (19 values); optical permittivity −6 to −3% (3 values).", "Most alloys' measured values are films' or resonators', and laboratories differ by up to about half, so that error may not all be the method's. Strained films, GaN's piezoelectric constants and hosts other than AlN, GaN and ZnO weren't checked against measurements.", "Against denser k-meshes, in three alloys, the semilocal permittivities, stiffnesses and e33 moved by 0.2% at most, and the shears' e by under 2%.", "In 8 polar cells VASP, along our DFT code's patterns of shifts, differed on average by 12.6% in the ions' part of ε33, 1.2% in e33 and 0.3% in C33.", "In 12 nitride alloys, the standard deviation between two or three quasi-random arrangements was 0 to 8% in e33, 1 to 12% in d33f and 0 to 5% in ε33."], "phases": {"wurtzite": {"static_permittivity_33": {"r²SCAN+rVV10": 12.2, "r²SCAN": 12.23, "PBEsol": 13.06, "LDA": 12.83, "HSE06": 12.09}, "static_permittivity_11": {"r²SCAN+rVV10": 9.25, "r²SCAN": 9.29, "PBEsol": 9.8, "LDA": 9.61, "HSE06": 9.09}, "optical_permittivity_33": {"r²SCAN+rVV10": 5.07, "r²SCAN": 5.05, "PBEsol": 5.55, "LDA": 5.48, "HSE06": 4.85}, "optical_permittivity_11": {"r²SCAN+rVV10": 4.88, "r²SCAN": 4.86, "PBEsol": 5.3, "LDA": 5.25, "HSE06": 4.67}, "e33_C_per_m2": {"r²SCAN+rVV10": 2.21, "r²SCAN": 2.14, "PBEsol": 2.33, "LDA": 2.45, "HSE06": 2.23}, "e31_C_per_m2": {"r²SCAN+rVV10": -0.7, "r²SCAN": -0.67, "PBEsol": -0.73, "LDA": -0.76, "HSE06": -0.7}, "e15_C_per_m2": {"r²SCAN+rVV10": -0.3, "r²SCAN": -0.28, "PBEsol": -0.31, "LDA": -0.32, "HSE06": -0.29}, "d33_pm_per_V": {"r²SCAN+rVV10": 14.7, "r²SCAN": 13.9, "PBEsol": 18.3, "LDA": 19.1, "HSE06": 15.0}, "d31_pm_per_V": {"r²SCAN+rVV10": -5.6, "r²SCAN": -5.2, "PBEsol": -6.8, "LDA": -7.1, "HSE06": -5.6}, "d15_pm_per_V": {"r²SCAN+rVV10": -3.0, "r²SCAN": -2.8, "PBEsol": -3.3, "LDA": -3.3, "HSE06": -2.8}, "d33f_pm_per_V": {"r²SCAN+rVV10": 8.93, "r²SCAN": 8.58, "PBEsol": 10.47, "LDA": 10.67, "HSE06": 9.08}, "e31f_C_per_m2": {"r²SCAN+rVV10": -1.85, "r²SCAN": -1.76, "PBEsol": -2.06, "LDA": -2.21, "HSE06": -1.86}, "thickness_coupling_kt2_percent": {"r²SCAN+rVV10": 15.5, "r²SCAN": 14.5, "PBEsol": 17.4, "LDA": 18.7, "HSE06": 15.9}, "C33_GPa": {"r²SCAN+rVV10": 248, "r²SCAN": 249, "PBEsol": 223, "LDA": 230, "HSE06": 245}, "C11_GPa": {"r²SCAN+rVV10": 322, "r²SCAN": 321, "PBEsol": 303, "LDA": 317, "HSE06": 324}, "C12_GPa": {"r²SCAN+rVV10": 147, "r²SCAN": 143, "PBEsol": 143, "LDA": 153, "HSE06": 145}, "C13_GPa": {"r²SCAN+rVV10": 129, "r²SCAN": 126, "PBEsol": 127, "LDA": 135, "HSE06": 129}, "C44_GPa": {"r²SCAN+rVV10": 101, "r²SCAN": 101, "PBEsol": 94, "LDA": 98, "HSE06": 103}, "sound_speed_along_c_km_per_s": {"r²SCAN+rVV10": 9.12, "r²SCAN": 9.11, "PBEsol": 8.77, "LDA": 8.86, "HSE06": 9.1}, "gap_eV": {"r²SCAN+rVV10": 3.9, "r²SCAN": 3.93, "PBEsol": 3.41, "LDA": 3.39, "HSE06": 4.77}, "lattice_constants_A": {"r²SCAN+rVV10": [3.233, 5.021], "r²SCAN": [3.236, 5.034], "PBEsol": [3.239, 5.011], "LDA": [3.215, 4.963], "HSE06": [3.235, 5.019]}, "what_explains_them_in_r²SCAN+rVV10": {"c_over_a": 1.553, "mean_u": 0.3909, "least_and_most_buckling_of_a_column_A": [0.34, 0.64], "volume_per_cation_site_A3": 22.72, "density_g_per_cm3": 3.522, "by_element": {"Al": {"coordination": 4.0, "bond_A": 1.904, "bader_charge_e": 2.49, "born_charge_11_33_e": [2.62, 2.74], "shift_against_N_pm_per_MV_per_cm": 0.25, "shift_against_N_pm_per_percent_of_strain": 0.97}, "Sc": {"coordination": 4.0, "bond_A": 2.075, "bader_charge_e": 1.88, "born_charge_11_33_e": [2.99, 3.25], "shift_against_N_pm_per_MV_per_cm": 0.44, "shift_against_N_pm_per_percent_of_strain": 2.25}, "Gd": {"coordination": 4.0, "bond_A": 2.214, "bader_charge_e": 1.84, "born_charge_11_33_e": [3.19, 3.23], "shift_against_N_pm_per_MV_per_cm": 0.34, "shift_against_N_pm_per_percent_of_strain": 2.06}, "N": {"coordination": 3.8, "bond_A": 1.935, "bader_charge_e": -2.33, "born_charge_11_33_e": [-2.72, -2.88]}}, "largest_shear_stress_that_the_held_shape_leaves_GPa": 0.6, "effective_polar_frequency_11_33_per_cm": [617, 510], "ions'_part_of_the_permittivity_33": {"linear": 7.13, "between fields of ±1 MV/cm": 7.12}, "with_the_ions_clamped": {"e33_C_per_m2": -0.51, "C33_GPa": 383}, "ions'_part_of_e33_C_per_m2": {"linear": 2.72, "between strains of ±0.5%": 2.72}}}}, "changes": {"from": "AlN with Sc on 25% of the cation sites, stress-free", "the wurtzite phase's static permittivity along c": {"r²SCAN+rVV10": 0.23, "r²SCAN": 0.25, "PBEsol": 0.26, "LDA": 0.25, "HSE06": 0.23, "methods_agree_on_the_sign": "yes"}, "the wurtzite phase's e33, in C/m²": {"r²SCAN+rVV10": -0.04, "r²SCAN": -0.03, "PBEsol": -0.03, "LDA": -0.04, "HSE06": -0.04, "methods_agree_on_the_sign": "yes"}, "the wurtzite phase's d33 with its plane clamped, in pm/V": {"r²SCAN+rVV10": -0.13, "r²SCAN": -0.08, "PBEsol": -0.08, "LDA": -0.17, "HSE06": -0.12, "methods_agree_on_the_sign": "yes"}, "the wurtzite phase's thickness coupling kt², in %": {"r²SCAN+rVV10": -0.6, "r²SCAN": -0.5, "PBEsol": -0.6, "LDA": -0.8, "HSE06": -0.7, "methods_agree_on_the_sign": "yes"}, "the wurtzite phase's C33, in GPa": {"r²SCAN+rVV10": 0, "r²SCAN": -2, "PBEsol": -1, "LDA": 0, "HSE06": -1, "methods_agree_on_the_sign": "too close to tell"}}, "r²SCAN+rVV10_structure_of_the_wurtzite_phase": {"cell_A": [[9.699, 0.0, 0.0], [0.0, 11.199, 0.0], [0.0, 0.0, 10.042]], "fractional_positions": {"Al": "0.9984 0.0055 0.0010; 0.1623 0.2501 0.0022; 0.9990 0.1629 0.2511; 0.1624 0.4044 0.2485; 0.9934 0.0014 0.5016; 0.1537 0.2530 0.5014; 0.9947 0.1686 0.7520; 0.1593 0.4134 0.7537; 0.9983 0.4916 0.9929; 0.1605 0.9244 0.2564; 0.9947 0.4958 0.5135; 0.1579 0.7543 0.5172; 0.9902 0.6630 0.7503; 0.1593 0.9237 0.7482; 0.3323 0.1739 0.2632; 0.5031 0.4114 0.2567; 0.5097 0.2497 0.4996; 0.3325 0.4948 0.0066; 0.5031 0.7485 0.9957; 0.5072 0.9226 0.2585; 0.5107 0.7520 0.5058; 0.5046 0.9136 0.7455; 0.8355 0.2472 0.9994; 0.6682 0.1627 0.2584; 0.6741 0.9985 0.5047; 0.8346 0.2490 0.5048; 0.6754 0.1641 0.7471; 0.8348 0.4143 0.7540; 0.6660 0.5018 0.9974; 0.8330 0.7519 0.9940; 0.8326 0.9246 0.2538; 0.6770 0.5023 0.5057; 0.8327 0.7517 0.5116; 0.6753 0.6699 0.7542; 0.8396 0.9176 0.7495", "Sc": "0.1616 0.7545 0.9773; 0.3312 0.0001 0.0083; 0.5038 0.2532 0.0017; 0.3329 0.9957 0.4828; 0.3288 0.1651 0.7356; 0.5047 0.4177 0.7400; 0.3363 0.6750 0.2414; 0.3269 0.4965 0.4839; 0.3364 0.6660 0.7413; 0.6725 0.9951 0.9940; 0.8314 0.4068 0.2449; 0.6646 0.6724 0.2428", "Gd": "0.0027 0.6675 0.2498", "N": "0.9991 0.0027 0.1931; 0.1657 0.2424 0.1945; 0.9960 0.1642 0.4415; 0.1435 0.4108 0.4365; 0.9972 0.0061 0.6902; 0.1464 0.2556 0.6890; 0.9988 0.1695 0.9431; 0.1676 0.4140 0.9437; 0.0097 0.4804 0.1775; 0.1772 0.7750 0.1805; 0.9980 0.6633 0.4755; 0.1448 0.9097 0.4440; 0.9978 0.4972 0.7031; 0.1504 0.7571 0.7106; 0.9836 0.6544 0.9436; 0.1553 0.9333 0.9337; 0.3342 0.0065 0.2290; 0.5023 0.2465 0.2123; 0.3302 0.1852 0.4555; 0.5191 0.4141 0.4492; 0.3333 0.9833 0.6915; 0.5161 0.2410 0.6882; 0.3238 0.1735 0.9439; 0.4995 0.4283 0.9458; 0.3316 0.4842 0.2052; 0.5007 0.7707 0.1831; 0.3316 0.6850 0.4608; 0.5204 0.9109 0.4453; 0.3170 0.4901 0.6876; 0.5191 0.7523 0.6925; 0.3441 0.6570 0.9547; 0.4977 0.9056 0.9325; 0.6665 0.0039 0.2031; 0.8318 0.2312 0.1889; 0.6724 0.1633 0.4481; 0.8346 0.4146 0.4543; 0.6724 0.9985 0.6970; 0.8342 0.2506 0.6938; 0.6792 0.1697 0.9340; 0.8295 0.4122 0.9463; 0.6542 0.4949 0.1854; 0.8260 0.7720 0.1798; 0.6725 0.6660 0.4514; 0.8345 0.9149 0.4457; 0.6848 0.5095 0.6949; 0.8338 0.7543 0.6995; 0.6690 0.6674 0.9464; 0.8509 0.9117 0.9359"}}, "run_times": ["one phase's search with PET-MAD, and its r²SCAN+rVV10 relaxations in our DFT code, 2 runs (96 atoms): 140 to 196 s each on 8 vCPUs (AMD EPYC).", "r²SCAN+rVV10 relaxations and responses to fields and strains, for 1 phase, in our DFT code (96 atoms): 712 s on 16 vCPUs (AMD EPYC).", "the phases relaxed again in r²SCAN, in our DFT code, with steps from PET-MAD (96 atoms): 52 s on 8 vCPUs (AMD EPYC).", "r²SCAN relaxations and responses to fields and strains, for 1 phase, in our DFT code (96 atoms): 454 s on 16 vCPUs (AMD EPYC).", "the phases relaxed again in PBEsol, in our DFT code, with steps from PET-MAD (96 atoms): 40 s on 8 vCPUs (AMD EPYC).", "PBEsol relaxations and responses to fields and strains, for 1 phase, in our DFT code (96 atoms): 371 s on 16 vCPUs (AMD EPYC).", "the phases relaxed again in LDA, in our DFT code, with steps from PET-MAD (96 atoms): 56 s on 8 vCPUs (AMD EPYC).", "LDA relaxations and responses to fields and strains, for 1 phase, in our DFT code (96 atoms): 327 s on 16 vCPUs (AMD EPYC).", "HSE06 relaxations and responses to fields and strains, for 1 phase, in our DFT code (96 atoms): 130 s on one H200."]}